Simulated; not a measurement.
{"reaction": "MoCl4(NCMe)2 + NH3 → MoCl3(NH2)(NCMe)2 + HCl", "what": "Exchange of Cl in bis(acetonitrile)tetrachloromolybdenum with NH3, in the gas", "ligands": {"NCMe": "acetonitrile", "NH2": "amido"}, "about": "Each species is calculated as one uncharged molecule in vacuum, in its lowest form found, whatever its form in a real solid, liquid or vapour. Molecules are chosen to fill series, and some have never been made.", "series": ["Exchange of Cl in MoCl4Z2 (Z neutral) with NH3, in the gas", "Exchange of Cl in MoCl4(NCMe)2 with a co-reactant, in the gas"], "method": {"program": "The DFT code, in Gaussian basis sets, with all electrons and scalar relativity (X2C).", "structures": "Shapes, conformers and spins were searched with the learned potential OrbMol-v2. The lowest few of each spin were then relaxed in PBE0-D3(BJ), which also gave the harmonic vibrations. That used x2c-TZVPPall on C and H, and the energies' basis on other atoms.", "energies": "Single points on those structures, each with a search for lower electronic states, in x2c-TZVPPall (quadruple zeta from K on) with added diffuse functions, and with no counterpoise correction. Open shells are unrestricted, and so is a singlet where that lowers it. Each species has the spin that is lowest in ωB97M-V, which is the main method. ωB97M(2) is a double hybrid. Its second-order term can fail badly for a partly filled d shell, above all in the first row.", "CCSD(T)": "On restricted Hartree–Fock orbitals, in x2c-TZVPPall, plus MP2's change on going to x2c-QZVPPall with added diffuse functions. Hf to Hg instead have cc-pwCVTZ-PP and cc-pwCVQZ-PP, with core potentials. The valence is correlated, with any shells just under it, and the rest is frozen. It isn't extrapolated to a complete basis.", "thermal_terms": "An ideal gas at 1 bar, of rigid rotors with PBE0-D3(BJ)'s unscaled harmonic vibrations. The entropy of modes under about 100 cm⁻¹ is damped by Grimme's formula. Only one conformer counts, so entropies and free energies of floppy molecules are rough. All the methods share these terms, and the spin–orbit shift.", "charges_and_bond_orders": "Intrinsic charges and spin populations come from the DFT code's own form of intrinsic atomic orbitals, and bond orders are Wiberg–Mayer indices in similar orbitals.", "spin_orbit_coupling": "Its shift is that of self-consistent two-component PBE0, in a triple-zeta basis with spin–orbit core potentials on heavy atoms. A light degenerate radical has its first-order lowering instead, and a free F, Cl or Br atom has its hydride's shift plus that lowering (an atom's from the DFT code's built-in PBE atom)."}, "check_against_measurements": "This reaction counts as unchecked, as the check had too few cases like it. On 30 measured exchange enthalpies (nearly all the mean, per ligand, of replacing all of a centre's halides, methyls or hydrides with HF or water), ωB97M-V is off by a mean of 5 kJ/mol (11%), and passes the marks that were set beforehand.", "check_of_the_search": "Of 139 random reactions that were searched again, with 2.5 times the effort and other random starts, 0 of 263 species and 2 of 32 saddles came out over 4 kJ/mol lower. The largest fall in a barrier was 41 kJ/mol (13%). The reaction enthalpies moved by a mean of 0.1 kJ/mol (0.04%). That leaves out 1 whose repeat hadn't ended.", "products_less_reactants": {"enthalpy_at_298_K_kJ_per_mol": {"ωB97M-V": 34.3, "PBE0-D3(BJ)": 44.7, "r²SCAN-D4": 48.0, "ωB97M(2)": 35.8, "CCSD(T)": 26.7}, "agreement": "The 5 values agree on its sign. They span 21 kJ/mol, or 62% of ωB97M-V's.", "its_parts_kJ_per_mol": {"ωB97M-V electronic energy": 43.1, "spin–orbit shift": 0.2, "PBE0-D3(BJ) zero-point energy": -8.9, "heating to 298 K": -0.2}, "PBE0-D3(BJ)_entropy_at_298_K_J_per_mol_K": 19, "ωB97M-V_Gibbs_energy_at_1_bar_kJ_per_mol": {"298 K": 29, "500 K": 24, "700 K": 19}, "D3(BJ)_dispersion's_part_of_PBE0's_value_kJ_per_mol": 1.2}, "barrier": {"path": "One step, in the reactant's spin, in which one molecule of the co-reactant binds to the centre, and passes a hydrogen to the leaving ligand's donor atom. No other mechanism was searched, and one may be faster. Any complex of the two reactants isn't calculated here. Where a Lewis acid meets a base such as NH3 or H2O, the barrier from their complex can be higher by 100 kJ/mol or more.", "no_result": "In 48 tries the learned potential OrbMol-v2 found no saddle point that joins these reactants and products. That doesn't show that there is none."}, "species": [{"species": "MoCl4(NCMe)2", "name": "bis(acetonitrile)tetrachloromolybdenum", "formula": "C4H6Cl4MoN2", "spin": "triplet", "⟨S²⟩_in_ωB97M-V": 2.012, "spins_tried": ["singlet", "triplet"], "electronic_energies_of_other_low_spins_over_this_one_kJ_per_mol": {"broken-symmetry singlet (a mixture of spins, with ⟨S²⟩ = 1.00 in ωB97M-V)": {"ωB97M-V": 31.8, "PBE0-D3(BJ)": 30.2, "r²SCAN-D4": 30.9, "ωB97M(2)": 29.2}}, "starts_relaxed": {"by the learned potential": 66, "by DFT, until clearly higher": 5}, "in_PBE0-D3(BJ)": {"bonds_to_the_centre": [{"ligand": "Cl", "count": 4, "distances_Å": {"Mo–Cl": 2.331}, "bond_order": 0.79, "relaxed_force_constant_N_per_m": 174, "ligand's_intrinsic_charge_e": -0.41}, {"ligand": "NCMe", "count": 2, "distances_Å": {"Mo–N": 2.105}, "bond_order": 0.46, "relaxed_force_constant_N_per_m": 145, "ligand's_intrinsic_charge_e": 0.21}], "angles_degrees": {"Cl–Mo–Cl": [90, 180], "Cl–Mo–N": [90], "N–Mo–N": [180]}, "centre's_charge_e": {"intrinsic": 1.22, "Bader": 2.09}, "centre's_intrinsic_spin_population": 1.7, "dipole_moment_D": 0.08, "highest_filled_level_eV": -6.38, "orbital_gap_eV": 2.9, "zero_point_energy_kJ_per_mol": 261.7, "entropy_at_298_K_J_per_mol_K": 558, "strongest_harmonic_infrared_bands_[cm⁻¹,km/mol]": [[120, 18], [365, 398], [446, 26], [1455, 51], [2433, 69]], "atoms_Å": "Mo 0.000 0.000 0.000; Cl -1.909 1.215 -0.559; Cl -1.332 -1.813 0.607; Cl 1.330 1.815 -0.608; Cl 1.911 -1.213 0.558; C 0.249 -1.620 -4.391; C 0.170 -1.125 -3.041; N 0.108 -0.733 -1.970; H -0.042 -2.670 -4.414; H 1.272 -1.520 -4.758; H -0.421 -1.045 -5.032; C -0.222 1.665 4.376; C -0.158 1.150 3.033; N -0.105 0.742 1.968; H 0.780 1.931 4.714; H -0.638 0.906 5.040; H -0.858 2.551 4.399"}}, {"species": "NH3", "name": "ammonia", "formula": "H3N", "smiles": "N", "spin": "singlet"}, {"species": "MoCl3(NH2)(NCMe)2", "name": "bis(acetonitrile)(amido)trichloromolybdenum", "formula": "C4H8Cl3MoN3", "spin": "triplet", "⟨S²⟩_in_ωB97M-V": 2.02, "spins_tried": ["singlet", "triplet"], "electronic_energies_of_other_low_spins_over_this_one_kJ_per_mol": {"broken-symmetry singlet (a mixture of spins, with ⟨S²⟩ = 0.87 in ωB97M-V)": {"ωB97M-V": 27.8, "PBE0-D3(BJ)": 25.7, "r²SCAN-D4": 25.6, "ωB97M(2)": 23.3}}, "starts_relaxed": {"by the learned potential": 82, "by DFT, until clearly higher": 5}, "in_PBE0-D3(BJ)": {"bonds_to_the_centre": [{"ligand": "Cl", "count": 2, "distances_Å": {"Mo–Cl": 2.355}, "bond_order": 0.71, "relaxed_force_constant_N_per_m": 164, "ligand's_intrinsic_charge_e": -0.46}, {"ligand": "Cl", "count": 1, "distances_Å": {"Mo–Cl": 2.337}, "bond_order": 0.75, "relaxed_force_constant_N_per_m": 184, "ligand's_intrinsic_charge_e": -0.47}, {"ligand": "NH2", "count": 1, "distances_Å": {"Mo–N": 1.895}, "bond_order": 1.21, "relaxed_force_constant_N_per_m": 397, "ligand's_intrinsic_charge_e": -0.14}, {"ligand": "NCMe", "count": 1, "distances_Å": {"Mo–N": 2.158}, "bond_order": 0.38, "relaxed_force_constant_N_per_m": 108, "ligand's_intrinsic_charge_e": 0.16}, {"ligand": "NCMe", "count": 1, "distances_Å": {"Mo–N": 2.281}, "bond_order": 0.28, "relaxed_force_constant_N_per_m": 76, "ligand's_intrinsic_charge_e": 0.13}], "angles_degrees": {"Cl–Mo–Cl": [96, 155], "Cl–Mo–N": [79, 85, 87, 89, 101, 102, 178], "N–Mo–N": [89, 95, 176]}, "centre's_charge_e": {"intrinsic": 1.24, "Bader": 2.07}, "centre's_intrinsic_spin_population": 1.83, "dipole_moment_D": 9.27, "highest_filled_level_eV": -5.52, "orbital_gap_eV": 3.29, "zero_point_energy_kJ_per_mol": 325.5, "entropy_at_298_K_J_per_mol_K": 583, "strongest_harmonic_infrared_bands_[cm⁻¹,km/mol]": [[352, 188], [603, 136], [707, 101], [1458, 49], [1537, 56]], "atoms_Å": "Mo 0.000 0.000 0.000; Cl -0.004 -0.991 -2.136; Cl 0.329 1.763 1.525; Cl 1.673 -1.374 0.881; N -1.295 -1.048 0.905; H -1.022 -1.837 1.474; H -2.295 -0.911 0.891; C -3.454 2.740 -1.749; C -2.423 1.893 -1.205; N -1.597 1.225 -0.777; H -3.003 3.638 -2.174; H -3.996 2.207 -2.532; H -4.149 3.031 -0.961; C 3.900 2.103 -1.940; C 2.651 1.588 -1.436; N 1.672 1.163 -1.026; H 3.850 3.188 -2.028; H 4.702 1.838 -1.250; H 4.111 1.670 -2.918"}}, {"species": "HCl", "name": "hydrogen chloride", "formula": "HCl", "smiles": "Cl", "spin": "singlet"}], "run_times": ["search over shapes, conformers and spins, with the learned potential OrbMol-v2, 4 runs (2 to 19 atoms): 9 to 308 s each on 4 vCPUs (AMD EPYC).", "PBE0-D3(BJ) relaxations and vibrations, in the DFT code, 2 runs (17 to 19 atoms): 3,054 to 3,251 s each on 8 vCPUs (AMD EPYC).", "single points in four functionals, with PBE0's charges and bond orders, in the DFT code, 4 runs (17 to 19 atoms): 306 to 536 s each on 8 vCPUs (AMD EPYC).", "PBE0-D3(BJ) relaxations and vibrations, in the DFT code, 2 runs (2 to 4 atoms): 4 to 7 s each on 4 vCPUs (AMD EPYC).", "single points in four functionals, with PBE0's charges and bond orders, in the DFT code, 2 runs (2 to 4 atoms): 8 to 15 s each on 4 vCPUs (AMD EPYC).", "PBE0 single points without and with spin–orbit coupling, in the DFT code, 2 runs (17 to 19 atoms): 142 to 235 s each on 8 vCPUs (AMD EPYC).", "CCSD(T) in a triple-zeta basis, and MP2 in a quadruple-zeta one, in the DFT code, 2 runs (17 to 19 atoms): 118 to 213 s each on one H200.", "PBE0 single points without and with spin–orbit coupling, in the DFT code, 2 runs (2 to 4 atoms): 3 s each on 4 vCPUs (AMD EPYC).", "CCSD(T) in a triple-zeta basis, and MP2 in a quadruple-zeta one, in the DFT code, 2 runs (2 to 4 atoms): 3 s each on 4 vCPUs (AMD EPYC).", "search for the saddle point, with the learned potential OrbMol-v2 (21 atoms): 766 s on 4 vCPUs (AMD EPYC)."]}